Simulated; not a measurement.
{"formula": "ZnMn3O7", "space_group": "R-3", "property": "infrared spectrum", "method": {"name": "r²SCAN+U (U = 1.7 eV on Mn), from the harmonic vibrations at Γ and the Born charges, with those charges from Berry phases, and with the electronic permittivity in HSE06", "program": "dft", "known_error": "In our tests of r²SCAN on 200 measured infrared and Raman lines of 41 crystals, half of the frequencies were within 1.6% and nine in ten within 7%, soft ones worst, but no intensity was compared with a measurement; none of those tests was on a magnet."}, "notes": ["In our tests HSE06's electronic permittivity was 5% below the measured one in MnO, and 7 to 25% below PBEsol+U's in four oxides.", "By symmetry, the optical modes are 11Ag + 11Eg, seen in Raman spectra alone; and 10Au + 10Eu, seen in infrared spectra alone.", "Only a few kinds of bond are examined in naming a mode's motion, so it may also stretch others.", "The lines are at their harmonic, transverse frequencies. Stability away from Γ wasn't calculated. Intensities are areas, averaged over directions and for a mole of the formula as it's written. A relative one has the largest as 100, and is null where symmetry forbids the line. Brackets give the direction of the field that is absorbed. Only the main shares of the kinetic energy are given.", "The remaining notes are on the crystal's structure and ground state.", "In our tests on oxides, the gap in r²SCAN with a U missed measured ones by 0.5 eV on average, and was about as often too wide as too narrow.", "r²SCAN+U can choose the wrong magnetic order, or give one to a crystal that really has none."], "structure": {"cell": {"a": 7.561, "c": 14.253}, "sites": [["Zn", "6c", 0, 0, 0.1269], ["Mn", "18f", 0.0496, 0.2445, 0.6654], ["O", "6c", 0, 0, 0.2641], ["O", "18f", 0.0445, 0.2378, 0.4002], ["O", "18f", 0.0532, 0.2585, 0.9276]], "relaxed_in": "r²SCAN+U (U = 1.7 eV on Mn)", "starting_structure": "a calculated one from the Materials Project"}, "values": {"infrared_active_lines": 20, "strongest_line_cm-1": 454, "its_intensity_km_per_mol": 4157, "total_intensity_km_per_mol": 10088, "highest_polar_longitudinal_frequency_cm-1": 732, "lines": [{"frequency_cm-1": 133, "symmetry": "Eg", "relative_intensity": null, "raman_active": true, "kinetic_energy": "Zn 73%, Mn 17%"}, {"frequency_cm-1": 155, "symmetry": "Ag", "relative_intensity": null, "raman_active": true, "kinetic_energy": "Zn 67%, Mn 21%"}, {"frequency_cm-1": 173, "symmetry": "Eu (⊥ c)", "relative_intensity": 0, "raman_active": false, "kinetic_energy": "Zn 64%, Mn 26%"}, {"frequency_cm-1": 173, "symmetry": "Eg", "relative_intensity": null, "raman_active": true, "kinetic_energy": "O 50%, Mn 42%"}, {"frequency_cm-1": 176, "symmetry": "Au (∥ c)", "relative_intensity": 3, "raman_active": false, "kinetic_energy": "Zn 60%, O 31%"}, {"frequency_cm-1": 199, "symmetry": "Eu (⊥ c)", "relative_intensity": 0, "raman_active": false, "kinetic_energy": "Mn 62%, O 31%"}, {"frequency_cm-1": 239, "symmetry": "Ag", "relative_intensity": null, "raman_active": true, "kinetic_energy": "Mn 59%, Zn 24%, O 17%"}, {"frequency_cm-1": 262, "symmetry": "Eg", "relative_intensity": null, "raman_active": true, "kinetic_energy": "Mn 76%, O 19%"}, {"frequency_cm-1": 268, "symmetry": "Au (∥ c)", "relative_intensity": 0, "raman_active": false, "kinetic_energy": "Mn 76%, O 20%"}, {"frequency_cm-1": 274, "symmetry": "Ag", "relative_intensity": null, "raman_active": true, "kinetic_energy": "Mn 82%, O 18%"}, {"frequency_cm-1": 311, "symmetry": "Au (∥ c)", "relative_intensity": 0, "raman_active": false, "kinetic_energy": "O 68%, Mn 21%"}, {"frequency_cm-1": 341, "symmetry": "Eu (⊥ c)", "relative_intensity": 2, "raman_active": false, "kinetic_energy": "Mn 57%, O 40%"}, {"frequency_cm-1": 351, "symmetry": "Eg", "relative_intensity": null, "raman_active": true, "kinetic_energy": "O 56%, Mn 34%"}, {"frequency_cm-1": 379, "symmetry": "Eu (⊥ c)", "relative_intensity": 10, "raman_active": false, "kinetic_energy": "O 76%, Mn 18%"}, {"frequency_cm-1": 400, "symmetry": "Ag", "relative_intensity": null, "raman_active": true, "kinetic_energy": "Mn 59%, O 34%"}, {"frequency_cm-1": 400, "symmetry": "Eg", "relative_intensity": null, "raman_active": true, "kinetic_energy": "Mn 51%, O 47%"}, {"frequency_cm-1": 413, "symmetry": "Ag", "relative_intensity": null, "raman_active": true, "kinetic_energy": "O 87%"}, {"frequency_cm-1": 414, "symmetry": "Au (∥ c)", "relative_intensity": 0, "raman_active": false, "kinetic_energy": "Mn 52%, O 45%"}, {"frequency_cm-1": 454, "symmetry": "Eu (⊥ c)", "relative_intensity": 100, "raman_active": false, "kinetic_energy": "O 78%, Mn 22%", "motion": "stretches Mn–O"}, {"frequency_cm-1": 457, "symmetry": "Au (∥ c)", "relative_intensity": 0, "raman_active": false, "kinetic_energy": "O 72%, Mn 28%", "motion": "stretches Mn–O"}, {"frequency_cm-1": 473, "symmetry": "Eg", "relative_intensity": null, "raman_active": true, "kinetic_energy": "O 81%, Mn 18%", "motion": "stretches Mn–O"}, {"frequency_cm-1": 478, "symmetry": "Ag", "relative_intensity": null, "raman_active": true, "kinetic_energy": "O 81%, Mn 19%", "motion": "stretches Mn–O"}, {"frequency_cm-1": 485, "symmetry": "Eu (⊥ c)", "relative_intensity": 48, "raman_active": false, "kinetic_energy": "O 81%, Mn 19%", "motion": "stretches Mn–O"}, {"frequency_cm-1": 501, "symmetry": "Eg", "relative_intensity": null, "raman_active": true, "kinetic_energy": "O 91%", "motion": "stretches Mn–O"}, {"frequency_cm-1": 508, "symmetry": "Eu (⊥ c)", "relative_intensity": 40, "raman_active": false, "kinetic_energy": "O 86%", "motion": "stretches Mn–O"}, {"frequency_cm-1": 512, "symmetry": "Ag", "relative_intensity": null, "raman_active": true, "kinetic_energy": "O 93%", "motion": "stretches Mn–O"}, {"frequency_cm-1": 519, "symmetry": "Au (∥ c)", "relative_intensity": 0, "raman_active": false, "kinetic_energy": "O 98%", "motion": "stretches Mn–O"}, {"frequency_cm-1": 527, "symmetry": "Eg", "relative_intensity": null, "raman_active": true, "kinetic_energy": "O 92%", "motion": "stretches Mn–O"}, {"frequency_cm-1": 529, "symmetry": "Ag", "relative_intensity": null, "raman_active": true, "kinetic_energy": "O 82%, Mn 17%", "motion": "stretches Mn–O"}, {"frequency_cm-1": 549, "symmetry": "Eu (⊥ c)", "relative_intensity": 16, "raman_active": false, "kinetic_energy": "O 89%", "motion": "stretches Mn–O"}, {"frequency_cm-1": 570, "symmetry": "Ag", "relative_intensity": null, "raman_active": true, "kinetic_energy": "O 92%"}, {"frequency_cm-1": 576, "symmetry": "Eg", "relative_intensity": null, "raman_active": true, "kinetic_energy": "O 89%", "motion": "stretches Mn–O"}, {"frequency_cm-1": 606, "symmetry": "Au (∥ c)", "relative_intensity": 7, "raman_active": false, "kinetic_energy": "O 76%, Mn 24%", "motion": "stretches Mn–O"}, {"frequency_cm-1": 607, "symmetry": "Eu (⊥ c)", "relative_intensity": 0, "raman_active": false, "kinetic_energy": "O 79%, Mn 21%", "motion": "stretches Mn–O"}, {"frequency_cm-1": 612, "symmetry": "Au (∥ c)", "relative_intensity": 0, "raman_active": false, "kinetic_energy": "O 87%", "motion": "stretches Mn–O"}, {"frequency_cm-1": 619, "symmetry": "Ag", "relative_intensity": null, "raman_active": true, "kinetic_energy": "O 92%", "motion": "stretches Mn–O and Zn–O"}, {"frequency_cm-1": 638, "symmetry": "Eg", "relative_intensity": null, "raman_active": true, "kinetic_energy": "O 77%, Mn 23%", "motion": "stretches Mn–O"}, {"frequency_cm-1": 655, "symmetry": "Au (∥ c)", "relative_intensity": 3, "raman_active": false, "kinetic_energy": "O 77%, Mn 22%", "motion": "stretches Mn–O"}, {"frequency_cm-1": 662, "symmetry": "Eu (⊥ c)", "relative_intensity": 5, "raman_active": false, "kinetic_energy": "O 97%", "motion": "stretches Mn–O and Zn–O"}, {"frequency_cm-1": 663, "symmetry": "Eg", "relative_intensity": null, "raman_active": true, "kinetic_energy": "O 88%", "motion": "stretches Mn–O"}, {"frequency_cm-1": 687, "symmetry": "Au (∥ c)", "relative_intensity": 6, "raman_active": false, "kinetic_energy": "O 92%", "motion": "stretches Mn–O and Zn–O"}, {"frequency_cm-1": 708, "symmetry": "Ag", "relative_intensity": null, "raman_active": true, "kinetic_energy": "O 90%", "motion": "stretches Mn–O and Zn–O"}]}, "ground_state": {"method": "r²SCAN+U", "program": "dft", "energy_above_hull_meV_per_atom": 20, "magnetic_order": "ferromagnetic"}, "notes_on_the_results": {"notes": ["The Born charges, as means over directions and each element's atoms, are 2.40 for Zn, 4.03 for Mn and −2.07 for O. A line's dipole needn't follow from the mean Born charges, since their principal values run from 1.41 to 6.01 for Mn and from −3.19 to −0.69 for O."]}, "run_times": {"this_property": ["r²SCAN+U finite-difference Γ-point phonons with their ground state (22 atoms, 81 k-points, spin-polarised): 10 min on 16 vCPUs (AMD EPYC).", "r²SCAN+U single point with Berry-phase polarisation, 23 runs (22 atoms, 5×5×5 k-mesh, spin-polarised): 63 s to 2.9 min each on 16 vCPUs (AMD EPYC), summing to 53 min.", "HSE06 single point (22 atoms, 3×3×3 k-mesh, spin-polarised): 32 s on 16 vCPUs (AMD EPYC).", "HSE06 DFPT permittivity and Born charges with their ground state (22 atoms, 3×3×3 k-mesh, spin-polarised): 10 min on 32 vCPUs (AMD EPYC).", "Together these used 22 vCPU-hours."]}}